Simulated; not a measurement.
{"formula": "YFe11Si", "space_group": "C2/m", "property": "relaxed structure and formation energy", "method": {"name": "r²SCAN", "program": "dft", "known_error": "On magnetic metals in our tests, it missed measured formation enthalpies by 0.08 eV per atom and volumes by 2% on average. Its competing phases and elements may have used any of our builds. Put on one zero, their energies agreed within 0.13 meV per atom in nine of ten, but about one magnetic run in fifty ended in another state."}, "notes": ["A learned potential took the relaxation's first steps, and DFT finished it. No distortion of lower symmetry was looked for, except any that an order of spins or orbitals brings, so the crystal may be unstable against one.", "The hull is built from a list of measured and predicted phases of these elements, in the same method. Most of those were relaxed by a learned potential and then loosely by DFT, which in a few left the potential's cell as it was.", "In our tests the cohesive energies of 22 transition metals missed by 0.4 eV per atom on average, and a compound carries its elements' errors in proportion.", "The states at the Fermi level are averaged over about 0.1 eV.", "A label such as Fe1 counts that element's sites, in the structure's order.", "The formation energy is relative to hcp Y (ferromagnetic in r²SCAN, unlike the real metal; the moments lower that metal by about 40 meV per Y atom), ferromagnetic bcc Fe and diamond Si.", "Our list of phases has no other structure of this formula, so none was compared.", "r²SCAN puts the magnetic metals Cr, Fe and Co too low in energy beside many of their compounds, so one that has been made can seem unstable, most of all where that element is among its competing phases. In our tests, the formation energies of CoSb, Co₂P, Zr₂Co, HfCo₂, FeGe, FeSi and Cr₃Si lay about 0.1 to 0.2 eV per atom above measured ones, but those of Pt's alloys with Cr or Fe (CrPt₃, FePt, FePt₃ and Fe₃Pt) lay about as far below.", "r²SCAN can give a metal moments that are too large, or that the real one lacks, and can choose the wrong order."], "structure": {"cell": {"a": 4.788, "b": 11.878, "c": 6.473, "beta": 112.22}, "sites": [["Y", "2a", 0, 0, 0], ["Fe", "2d", 0, 0.5, 0.5], ["Fe", "4e", 0.25, 0.25, 0], ["Fe", "8j", 0.1143, 0.3868, 0.2263], ["Fe", "8j", 0.1825, 0.1794, 0.3591], ["Si", "2c", 0, 0, 0.5]], "relaxed_in": "r²SCAN", "before_relaxation": {"source": "a calculated one from the Alexandria database", "space_group": "C2/m", "cell": {"a": 4.707, "b": 11.874, "c": 6.323, "beta": 111.58}, "sites": [["Y", "2a", 0, 0, 0], ["Fe", "2d", 0, 0.5, 0.5], ["Fe", "4e", 0.25, 0.25, 0], ["Fe", "8j", 0.1132, 0.3871, 0.2246], ["Fe", "8j", 0.182, 0.1779, 0.3635], ["Si", "2c", 0, 0, 0.5]]}}, "values": {"formation_energy_eV_per_atom": -0.075, "energy_above_hull_meV_per_atom": 63, "cohesive_energy_eV_per_atom": 4.7, "band_gap_eV": 0.0, "states_at_fermi_level_per_eV_per_atom": 0.66, "unenhanced_sommerfeld_coefficient_mJ_per_K2_per_mol_of_atoms": 1.55, "density_g_per_cm3": 7.13, "volume_Å3_per_atom": 13.11, "magnetic_order": "ferromagnetic", "kind_of_order_is_decided_in_this_method": true, "net_moment_μB_per_formula_unit": 27.45, "dimensions_of_bonding": 3, "is_polar": false, "nearest_neighbours_Å": {"Fe–Fe": 2.38, "Fe–Si": 2.39, "Y–Fe": 3.03}, "neighbours": {"Y": "18 Fe at 3.03 to 3.22 Å and 2 Si at 3.24 Å", "Fe1": "2 Si at 2.39 Å, 8 Fe (4 at 2.45 and 4 at 2.58 Å) and 2 Y at 3.22 Å", "Fe2": "10 Fe (2 at 2.39, 4 at 2.43 and 4 at 2.60 Å) and 2 Y at 3.20 Å [icosahedron]", "Fe3": "1 Si at 2.43 Å, 9 Fe at 2.43 to 2.71 Å and 2 Y at 3.06 and 3.07 Å", "Fe4": "12 Fe at 2.38 to 2.97 Å, 1 Si at 2.60 Å and 1 Y at 3.03 Å", "Si": "10 Fe (2 at 2.39, 4 at 2.43 and 4 at 2.60 Å) and 2 Y at 3.24 Å [icosahedron]"}, "lowest_mixture_of_other_formulas": [{"formula": "Fe", "share_of_atoms": 0.846}, {"formula": "YSi", "space_group": "Cmcm", "share_of_atoms": 0.154, "formation_energy_eV_per_atom": -0.9, "structure_is_from": "the Materials Project"}], "energy_above_that_mixture_meV_per_atom": 63}, "notes_on_the_results": {"notes": ["The relaxed crystal is itself among the listed phases, one from Alexandria."]}, "run_times": {"relaxation_and_ground_state": ["The learned potential PET-OMat, first guess at the structure, which DFT may not use (13 atoms): 6 s on 4 vCPUs (Intel Xeon).", "r²SCAN single point (13 atoms, 60 k-points, spin-polarised): 44 s on 4 vCPUs (AMD EPYC).", "r²SCAN single point (13 atoms, 324 k-points, spin-polarised, light settings): 34 s on 16 vCPUs (AMD EPYC).", "r²SCAN relaxation, 3 runs (spin-polarised): from 29 s (13 atoms, 240 k-points, 7 steps) to 75 s (26 atoms, 135 k-points, 9 steps) on 16 vCPUs (AMD EPYC), summing to 2.4 min.", "r²SCAN single point, 24 runs: from 8 s (13 atoms, 324 k-points, light settings) to 2.0 min (26 atoms, 160 k-points, spin-polarised, light settings) on 16 vCPUs (AMD EPYC), summing to 19 min.", "r²SCAN single point with band energies, 2 runs (13 atoms, 640 k-points, bands at 205 k-points, spin-polarised): 48 to 54 s each on 16 vCPUs (AMD EPYC).", "Together these used 6.3 vCPU-hours."]}}